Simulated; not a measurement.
{"formula": "HfO2", "space_group": "Pca2_1", "property": "point defect", "of": {"defect": "interstitial P"}, "method": {"name": "DD-RSH-CAM supercell at one k-point, with the atoms relaxed from where r²SCAN left them after a search in PBEsol, and corrected for its size, with r²SCAN's changes of energy in a larger supercell of 192 atoms", "program": "VASP 6.6.1, with our DFT code for the band gap and the permittivities, and pydefect 0.10.1 for the correction", "known_error": "This sort of defect wasn't checked systematically, but donors' levels deeper than 0.1 eV were 0.4 eV from measured ones on average, and anion vacancies' 0.2 eV; those tests had no larger supercell and no relaxation in the hybrid. This method failed a later check on impurities of many sorts, though it would have passed without the cases in Ge. It missed 6 of 24 measured levels, and we allowed at most a fifth. With each missed one put at a band edge, it was off by 19% of the gap on average, and a guess of mid-gap by 28%. That leaves out 82 more, which it hadn't settled or hadn't been run for. Of the 17 in hosts other than Ge it missed 3, and was off by 14%, against that guess's 25%."}, "notes": ["Charges from +5 to −3 were calculated, in a supercell of 96 atoms whose images lie 10.5 Å apart. There, at one mean-value k-point, away from Γ, VASP relaxed 56 defect structures with PBEsol, and then, with r²SCAN, the best at each charge that the defect held. A relaxation stops, often at its first step in the second functional, once it is predicted to gain under 4 meV more in the first or 8 meV in the second, and that gain is counted. One that runs out of steps may have up to 50 meV left. The size correction (after Kumagai and Oba) uses a static permittivity of 19 to 24 by axis.", "Only its likeliest places were calculated, so a lower one may have been missed. Only the nearest neighbours are listed, so longer bonds may be left out.", "The remaining notes are on the crystal's structure and ground state.", "The gap in r²SCAN is typically 20 to 30% too narrow, by our tests."], "caution": "Some of these results are doubtful; see the notes after them.", "values": {"host_band_gap_eV": 7.19, "stable_charges": [5, 3, 1, -1, -3], "transition_levels": [{"charges": "+5/+3", "above_valence_band_eV": 3.32, "below_conduction_band_eV": 3.87}, {"charges": "+3/+1", "above_valence_band_eV": 4.33, "below_conduction_band_eV": 2.86}, {"charges": "+1/-1", "above_valence_band_eV": 4.56, "below_conduction_band_eV": 2.62}, {"charges": "-1/-3", "above_valence_band_eV": 5.0, "below_conduction_band_eV": 2.18}]}, "structure": {"cell": {"a": 5.247, "b": 5.031, "c": 5.06}, "sites": [["Hf", "4a", 0.0325, 0.233, 0], ["O", "4a", 0.133, 0.43, 0.3602], ["O", "4a", 0.2321, 0.9611, 0.7499]], "relaxed_in": "r²SCAN", "starting_structure": "a calculated one from the Materials Project"}, "ground_state": {"method": "r²SCAN", "program": "our DFT code", "energy_above_hull_meV_per_atom": 20, "magnetic_order": "none"}, "notes_on_the_results": {"notes": ["VASP then relaxed the perfect cell and nine of the defect's structures in DD-RSH-CAM, on the same lattice. The perfect cell's atoms moved by up to 0.05 Å, which gained 0.15 eV, and the defect's structures were given the same moves beforehand. The valence-band top is the perfect cell's highest level, moved by r²SCAN's step from its k-point to the true top. The gap of 7.19 eV is DD-RSH-CAM's by our DFT code on r²SCAN's structure, plus the 0.07 eV by which relaxing widened it at the cell's k-point. These values leave out spin–orbit coupling, which narrows the ground state's gap by 0.05 eV. DD-RSH-CAM's share of exact exchange falls from 100% at short range to 21% at long range, which is the inverse of the crystal's electronic permittivity, and is half way between at 0.3 Å. Where a band edge is made of d levels whose shell isn't full, DD-RSH-CAM's gap can be far too wide: by 1 to 3 eV in the monoxides from MnO to NiO (Liu et al., 2020, J. Phys.: Condens. Matter 32, 015502). In our tests it is 0.7 eV too wide in TiO₂, whose shell is empty, and in LiCoO₂, whose cobalt has no moment, it is 6.5 eV where HSE06 gives 4.2.", "With r²SCAN, VASP also relaxed the states that are stable or nearly so in a larger supercell, of 192 atoms whose images lie 14.3 Å apart, and corrected them likewise. That changed their energies by +0.95 eV at +5, +0.22 eV at +4, +0.15 eV at +3, +0.13 eV at +2, +0.03 eV at +1, −0.07 eV at 0, −0.14 eV at −1, −0.16 eV at −2 and −0.20 eV at −3. DD-RSH-CAM wasn't run in that cell, and its energies at those charges are given the same changes. A still larger cell might move a level by up to as much again, either way.", "As the Fermi level rises through the gap, the defect's charge goes from +5 to +3, then +1, then −1, then −3. (+5/+3) lies 3.32 eV above the valence-band top and 3.87 eV below the conduction-band bottom. It takes more than one electron at once (negative U), and there the charge +4 lies 1.38 eV higher. (+3/+1) lies 4.33 eV above the valence-band top and 2.86 eV below the conduction-band bottom. It takes more than one electron at once (negative U), and there the charge +2 lies 0.95 eV higher. (+1/−1) lies 4.56 eV above the valence-band top and 2.62 eV below the conduction-band bottom. It takes more than one electron at once (negative U), and there the charge 0 lies 0.64 eV higher. (−1/−3) lies 5.00 eV above the valence-band top and 2.18 eV below the conduction-band bottom. It takes more than one electron at once (negative U), and there the charge −2 lies 0.82 eV higher.", "Counting from the valence-band top, the study from r²SCAN's energies, in HSE06's gap of 6.1 eV, has (+5/+3) at 2.32 eV; (+3/+1) at 3.43 eV; (+1/−1) at 3.72 eV; (−1/−3) at 4.20 eV. That puts (+5/+3) 3.77 eV, (+3/+1) 2.65 eV, (+1/−1) 2.36 eV and (−1/−3) 1.88 eV below HSE06's conduction-band bottom.", "At a charge of −3, it has 5 Hf at 2.39 to 2.86 Å and 7 O at 2.59 to 2.84 Å, and one O atom has moved 1.3 Å away from it. At a charge of −1, it has 1 O at 1.68 Å, and one O atom has moved 1.0 Å away from it. At a charge of +1, it has 2 O at 1.60 to 1.66 Å, and one Hf atom has moved 1.1 Å away from it. At a charge of +3, it has 3 O at 1.55 to 1.59 Å, and one Hf atom has moved 1.4 Å away from it. At a charge of +5, it has 6 O at 1.66 to 1.72 Å, and one O atom has moved 1.0 Å towards it.", "The defect's own relaxation in DD-RSH-CAM gained 0.21 eV at +5, 0.17 eV at +4, 0.18 eV at +3, 0.10 eV at +2, 0.12 eV at +1, 0.08 eV at 0, 0.11 eV at −1, 0.11 eV at −2 and 0.13 eV at −3.", "At a charge of +5 the correction for the cell's size is 2.4 eV. It takes the charge as a point, and hasn't been tested here at so high a charge, so what rests on that state is less sure than usual.", "The functionals r²SCAN, HSE06 and DD-RSH-CAM agree that this defect can turn positive (a donor level) or negative (an acceptor level), and that it is stable at a charge of +5, +3, +1, −1 and −3. A level counts here however deep it is, and needn't dope the crystal. Of the levels that can be compared, (+5/+3) differs most: r²SCAN, HSE06 and DD-RSH-CAM put it 38%, 42% and 46% of the way up their gaps, and differ by 8% of the gap. These results aren't independent: each hybrid starts from r²SCAN's structures and spins and tries no other charge, and r²SCAN takes HSE06's band edges.", "Across a series of dopants between the atoms in this crystal, r²SCAN and HSE06 mostly agree on the trend of the levels that both give as values. Among 16 dopants, 75 pairs of those levels have the same charges and lie at least 5% of the gap apart in some functional, and both put 74 of these pairs in the same order. That leaves out any level that one of them doesn't settle, on which they may agree less. On whether a dopant can turn positive, negative, both or neither anywhere in the gap, they agree for 17 of the 17 whose stable charges both give. DD-RSH-CAM has too few of those levels to be compared.", "The remaining notes are on the crystal's structure and ground state.", "The crystal lies 20 meV per atom above another structure of this formula, a measured one (COD 1528988) in space group P2_1/c."]}, "run_times": {"this_property": ["Our DFT code, r²SCAN DFPT permittivity and Born charges with their ground state (12 atoms, 96 k-points, further k-points of its own for the field's response): 10 s on 16 vCPUs (AMD EPYC).", "Our DFT code, RPA@r²SCAN dielectric matrix at one q-point with its ground state (12 atoms, 4 k-points, 1,199 empty bands, 150 eV screening cutoff): 20 s on 16 vCPUs (AMD EPYC).", "Our DFT code, DD-RSH-CAM single point (12 atoms, 36 k-points): 30 s on 16 vCPUs (AMD EPYC).", "Our DFT code, DD-RSH-CAM's screened stand-in single point with band energies (12 atoms, 36 k-points, bands at 10 k-points): 87 s on 16 vCPUs (AMD EPYC).", "Our DFT code, r²SCAN single point (12 atoms, 96 k-points): 13 s on 4 vCPUs (AMD EPYC).", "Our DFT code, HSE06 single point with band energies (12 atoms, 36 k-points, bands at 10 k-points): 60 s on 16 vCPUs (AMD EPYC).", "Our DFT code, r²SCAN single point with band energies (12 atoms, 128 k-points, bands at 4 k-points): 17 s on 4 vCPUs (AMD EPYC).", "Our DFT code, r²SCAN DFPT Γ-point phonons, permittivity and Born charges with their ground state (12 atoms, 96 k-points, further k-points of its own for the field's response): 32 s on 16 vCPUs (AMD EPYC).", "pydefect, finite-size charge corrections, 76 runs: 1 to 3 s each on 4 vCPUs (AMD EPYC), summing to 2.9 min.", "Its runs, timed or not, include those on the perfect crystal, and the semilocal search for the defect's structures."]}}